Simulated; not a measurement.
{"formula": "CdInBr3", "space_group": "Pnma", "property": "large polarons", "method": {"name": "r²SCAN+rVV10, by Fröhlich's model and Feynman's solution of it, from the band masses, the Born charges and the vibrations at Γ, with the response to a field in r²SCAN", "program": "dft", "known_error": "In our tests on six simple semiconductors and halides, the electrons' coupling lay within 20% of the value that follows from measurements in five (listed by Devreese, arXiv:cond-mat/0004497) and was half of it in CuCl (whose measured phonon we took from memory), and holes, edges of d or f bands and compounds of Pb, Bi or Po weren't tested."}, "notes": ["Spin–orbit coupling is left out. Where an edge is made of the levels of In or Br, other than s levels, it can change that carrier's mass severalfold, and the other values change with the mass.", "Masses are in electron masses, at the polar phonons' energy from each band edge, and α is the Fröhlich coupling. The model leaves out short-range forces, which can trap a carrier whatever its α.", "Here k is in the reciprocal vectors of the cell that is given.", "The remaining notes are on the crystal's structure and ground state.", "The gap of a halide in r²SCAN+rVV10 is typically 25 to 35% too narrow, by our tests."], "values": {"electron_frohlich_coupling": 5.05, "electron_polaron_binding_meV": 79, "electron_polaron_mass_m_e": null, "hole_frohlich_coupling": null, "hole_polaron_binding_meV": null, "hole_polaron_mass_m_e": null, "mean_longitudinal_polar_phonon_meV": 15}, "structure": {"cell": {"a": 9.42, "b": 4.086, "c": 15.302}, "sites": [["Cd", "4c", 0.167, 0.25, 0.0558], ["In", "4c", 0.4547, 0.25, 0.8236], ["Br", "4c", 0.0237, 0.25, 0.8941], ["Br", "4c", 0.1639, 0.25, 0.4932], ["Br", "4c", 0.2893, 0.25, 0.2148]], "relaxed_in": "r²SCAN+rVV10", "starting_structure": "a calculated one from the Materials Project"}, "ground_state": {"method": "r²SCAN+rVV10", "program": "dft", "energy_above_hull_meV_per_atom": 0, "magnetic_order": "none"}, "notes_on_the_results": {"notes": ["ε∞ is 4.98 and ε₀ is 23.6, and 1/ε∞ − 1/ε₀, as a mean over directions, is 0.158. The longitudinal polar modes that screen most lie between 10 and 21 meV.", "Electrons, at a point near k = (0, 0.49, 0): the conductivity mass is 0.76, and α uses ⟨√m⟩² = 1.1, over 2 bands. Summed over the polar modes, α is 5.05, and with a mean phonon of 15 meV the length √(ħ/2mω) is 15.6 Å. The polaron is bound by 79.3 meV, and its mass is 6.9. With the band's anisotropy, the coupling adds to the polaron's mass, to first order, as α = 7.09 would in a round band. The bands' mixing, which is left out, would make the polaron heavier. By direction and band, the masses run from about 0.23 to 41 or more, so one mass stands for them only roughly. The polaron's mass counts as no value, since at so strong a coupling it rises steeply with any error in α, and the carrier may trap itself.", "Holes, at Γ: by our interpolation, one of their bands is flat, or curves the other way, in some direction, so no mass is given, and the model isn't applied.", "Each band within 0.12 eV of an edge is calculated out to 0.4 Å⁻¹ from it, and interpolated smoothly between the calculated directions. The conductivity mass is from the carriers' mean squared speed in those bands, by Boltzmann's weights. Their kT is set to two fifths of the phonons' energy, so that a parabolic band's current would be carried at that energy.", "For the coupling and the range of masses, a band is taken as a parabola in each direction, which understates α and the polaron's mass where it flattens further out. Where it doesn't reach the phonons' energy, the parabola is fitted where it comes nearest to that, and is rough. In the coupling, a split-off band counts by its Boltzmann factor at 300 K, or is left out if it's over 0.04 eV away and flat in some direction. A polaron's mass is the conductivity mass times the factor that Feynman's whole solution gives for the ellipsoid that best fits its band."]}, "run_times": {"this_property": ["r²SCAN+rVV10 finite-difference Γ-point phonons with their ground state (20 atoms, 36 k-points): 2.2 min on 16 vCPUs (AMD EPYC).", "r²SCAN DFPT permittivity and Born charges with their ground state (20 atoms, 36 k-points, further k-points of its own for the field's response): 38 s on 16 vCPUs (AMD EPYC).", "r²SCAN+rVV10 single point with band energies, 2 runs (20 atoms, 16 k-points): 19 s (bands at 56 k-points) and 28 s (bands at 99 k-points) on 16 vCPUs (AMD EPYC).", "r²SCAN+rVV10 single point with band energies (20 atoms, 16 k-points, bands at 1 k-point): 15 s on 4 vCPUs (AMD EPYC).", "r²SCAN+rVV10 single point with band energies (20 atoms, 16 k-points, bands at 169 k-points): 62 s on 16 vCPUs (Intel Xeon).", "Together these used 75 vCPU-minutes."]}}